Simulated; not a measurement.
{"formula": "KAg11V4O16", "space_group": "Pbca", "property": "a calculation that gave no result", "of": "relaxed structure and ground state", "method": {"name": "r²SCAN", "program": "VASP 6.6.1", "in_general": "The crystal is relaxed with density functional theory in VASP, a plane-wave PAW code, using r²SCAN, a meta-GGA functional, with spin. DFT starts from a learned potential's guess (PET-MAD or PET-OMat) where that lies near the starting structure, and from the starting structure too where the guess goes far. A few collinear magnetic orders are tried wherever a moment survives, and the relaxation keeps the starting symmetry unless such an order lowers it. All this is at 0 K, for perfectly ordered crystals, without zero-point energy, spin–orbit coupling, a Hubbard U or long-range dispersion forces. VASP gives the energies, forces and stresses, and our own optimiser moves the atoms and the cell, with the stress corrected for the finite cutoff."}, "notes": ["Its times may leave out other runs that it had begun."], "structure": {"relaxed_in": null, "starting_structure": "a measured one from the Crystallography Open Database", "before_relaxation": {"space_group": "Pbca", "cell": {"a": 10.545, "b": 16.533, "c": 10.629}, "sites": [["K", "4a", 0, 0, 0], ["Ag", "4b", 0, 0, 0.5], ["Ag", "8c", 0.0185, 0.133, 0.2771], ["Ag", "8c", 0.0263, 0.632, 0.7862], ["Ag", "8c", 0.2149, 0.6259, 0.9903], ["Ag", "8c", 0.2156, 0.1233, 0.4781], ["Ag", "8c", 0.2449, 0.2462, 0.7547], ["V", "8c", 0.0012, 0.2316, 0.9866], ["V", "8c", 0.2405, 0.001, 0.7363], ["O", "8c", 0.0813, 0.6674, 0.421], ["O", "8c", 0.0836, 0.0002, 0.6836], ["O", "8c", 0.0892, 0.2055, 0.5844], ["O", "8c", 0.104, 0.1804, 0.8909], ["O", "8c", 0.104, 0.7136, 0.1089], ["O", "8c", 0.185, 0.0844, 0.1836], ["O", "8c", 0.1846, 0.5846, 0.6779], ["O", "8c", 0.2436, 0.0029, 0.8977]]}}, "notes_on_the_results": {"notes": ["It was stopped before it finished."]}, "run_times": {"this_calculation": ["The learned potential PET-OMat, first guess at the structure, which DFT may not use (128 atoms): 26 s on 4 vCPUs (AMD EPYC).", "VASP, r²SCAN single point, 3 runs (128 atoms, 4 k-points, light settings): from 63 min to 4.6 h (spin-polarised) on 16 vCPUs, summing to 9.9 h.", "VASP, r²SCAN single point, 2 runs (128 atoms): 1.9 h (4 k-points, spin-polarised, light settings) and 3.9 h (18 k-points) on 32 vCPUs (AMD EPYC).", "The learned potential PET-OMat, finite-difference Hessian to precondition DFT's relaxation, 2 runs (128 atoms): 44 to 48 s each on 4 vCPUs (AMD EPYC).", "VASP, r²SCAN relaxation, 2 runs (128 atoms, 4 k-points): 5.2 h (6 steps) and 8.6 h (8 steps) on 32 vCPUs (AMD EPYC).", "VASP, r²SCAN single point with band energies, unfinished, 2 runs (128 atoms): 10 h (8 k-points) and 10 h (18 k-points) on 32 vCPUs (AMD EPYC).", "Together these used 1428 vCPU-hours."]}}